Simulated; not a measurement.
{"formula": "BiRuO4", "space_group": "Cmcm", "property": "magnetic ordering temperature, exchange couplings and magnons", "method": {"name": "r²SCAN linear response, with a classical Monte Carlo", "program": "The DFT code and UppASD 6.0.2"}, "notes": ["The spins are turned slightly, with all the electrons free to relax, and the energy is mapped on E = −Σ J e·e over pairs of unit vectors, so a positive J favours parallel spins.", "The Curie–Weiss temperature is much rougher than an ordering temperature, and can have the wrong sign where couplings compete.", "A coupling's neighbours are the number of such pairs that an atom of its first site has, on average.", "With the same couplings, quantum spins S would have mean-field and Curie–Weiss temperatures (S + 1)/S times as large as these classical ones.", "The values leave out spin–orbit coupling.", "The remaining notes are on the crystal's structure and ground state.", "The ground state's two gaps alone don't show whether spin–orbit coupling has inverted the bands.", "The magnetic orders were compared without spin–orbit coupling, which is strong on Ru, and can change which is lowest.", "r²SCAN can choose the wrong magnetic order, or give one to a crystal that really has none."], "caution": "Some of these results are doubtful; see the notes after them.", "structure": {"cell": {"a": 3.853, "b": 14.692, "c": 5.498}, "sites": [["Bi", "4c", 0, 0.3149, 0.25], ["Ru", "4c", 0, 0.0854, 0.25], ["O", "4a", 0, 0, 0], ["O", "4c", 0, 0.5949, 0.25], ["O", "8f", 0, 0.188, 0.0145]], "relaxed_in": "r²SCAN", "starting_structure": "a calculated one from the Open Quantum Materials Database"}, "values": {"neel_temperature_K": 364, "mean_field_temperature_K": 835, "curie_weiss_temperature_K": -493, "model_keeps_the_order": true, "magnon_bandwidth_meV": 230, "fastest_magnon_speed_km_per_s": 75, "mean_spins_with_what_they_induce_μB": {"Ru": 2.24}, "chief_couplings": [{"pair": "Ru–Ru", "distance_Å": 3.72, "neighbours": 2, "spins": "opposed", "J_meV": -63.2}, {"pair": "Ru–Ru", "distance_Å": 3.85, "neighbours": 2, "spins": "opposed", "J_meV": -18.0}, {"pair": "Ru–Ru", "distance_Å": 5.36, "neighbours": 4, "spins": "parallel", "J_meV": 11.9}, {"pair": "Ru–Ru", "distance_Å": 5.5, "neighbours": 2, "spins": "parallel", "J_meV": 5.4}, {"pair": "Ru–Ru", "distance_Å": 5.89, "neighbours": 2, "spins": "opposed", "J_meV": 0.42}, {"pair": "Ru–Ru", "distance_Å": 5.89, "neighbours": 2, "spins": "parallel", "J_meV": 0.31}, {"pair": "Ru–Ru", "distance_Å": 7.71, "neighbours": 2, "spins": "parallel", "J_meV": -7.0}, {"pair": "Ru–Ru", "distance_Å": 8.56, "neighbours": 4, "spins": "opposed", "J_meV": -3.8}]}, "ground_state": {"method": "r²SCAN", "program": "dft", "energy_above_hull_meV_per_atom": 16, "magnetic_order": "antiferromagnetic"}, "notes_on_the_results": {"notes": ["In this calculation it is an insulator.", "All of one atom's couplings add up to: Ru +216 meV. In such a sum each counts as positive where it favours this order. The model fades them out between 7 and 14 Å, and each sum is of the faded ones, though the chief couplings are given whole. In the model, parallel spins lie 172 meV per spin above this order, with the structure held.", "This order isn't quite stable in the model, but cooling it in UppASD finds nothing that is lower by a thousandth of its energy.", "In one direction its order has next to no stiffness, since its layers or chains are hardly coupled or since couplings cancel, and a lone layer or chain of such spins never quite orders. So the Monte Carlo's figure is only an estimate: the temperature at which the order spreads across the finite sample that was simulated, or across one of its layers. Whether and where the real crystal orders would depend on its anisotropy and on quantum fluctuations, which are left out.", "The magnons are from linear spin-wave theory without anisotropy. The long waves' speed in the slowest direction couldn't be settled.", "The response is on a k-mesh of 90 points, with a smearing of 0.05 eV.", "Moments on 4d and 5d elements, here Ru, often shrink when they're turned far, which this model leaves out.", "The remaining notes are on the crystal's structure and ground state.", "The crystal lies 16 meV per atom above another structure of this formula, one from Alexandria in space group P2_1/c.", "Without a U, the gap in r²SCAN of a compound with moments on an open d shell can be several times too narrow."]}, "run_times": {"this_property": ["r²SCAN single point (24 atoms, 48 k-points, spin-polarised, light settings): 7 s on 16 vCPUs (AMD EPYC).", "r²SCAN single point with exchange couplings (24 atoms, 90 k-points, spin-polarised): 14 min on 16 vCPUs (Intel Xeon).", "UppASD, classical Heisenberg Monte Carlo temperature scan with the model's ground state and spin waves (4 spins and 284 couplings per cell, supercells of some thousands of spins): 2.4 min on 2 vCPUs (AMD EPYC).", "Together these used 3.7 vCPU-hours."]}}